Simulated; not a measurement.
{"formula": "Nb2O5", "space_group": "P1", "property": "point defect", "of": {"defect": "Hf on Nb's site", "site": ["Nb", "1a", 0.9405, 0.3532, 0.5325]}, "method": {"name": "HSE06 supercell at one k-point, with the atoms held where r²SCAN left them after a search in PBEsol, and corrected for its size", "program": "VASP 6.6.1, with our DFT code for the band gap and the permittivities, and pydefect 0.10.1 for the correction"}, "notes": ["Where Hf has a partly filled d or f shell, its levels are less sure, since its structures and spins come from semilocal functionals, and a hybrid too can misplace such a shell.", "This Hf has no valence electron left to give once the defect's charge is −1, so at +1 the further holes are on the host's atoms. Only the nearest neighbours are listed, so longer bonds may be left out.", "In such a compound of Nb, HSE06's gap may be too wide as well as too narrow, and the levels' depths err with it.", "The remaining notes are on the crystal's structure and ground state.", "The gap in r²SCAN is typically 20 to 30% too narrow, by our tests."], "caution": "Some of these results are doubtful; see the notes after them.", "values": {"host_band_gap_eV": 3.05, "stable_charges": null, "transition_levels": [{"charges": "+1/0", "above_valence_band_eV": null, "below_conduction_band_eV": null}, {"charges": "0/-1", "above_valence_band_eV": null, "below_conduction_band_eV": null}]}, "structure": {"cell": {"a": 3.809, "b": 14.487, "c": 15.202, "alpha": 104.89, "beta": 97.24, "gamma": 97.51}, "sites": [["Nb", "1a", 0, 0, 0], ["Nb", "1a", 0.008, 0.8072, 0.262], ["Nb", "1a", 0.0754, 0.6235, 0.5349], ["Nb", "1a", 0.1689, 0.0757, 0.2613], ["Nb", "1a", 0.2097, 0.8895, 0.5351], ["Nb", "1a", 0.3432, 0.1587, 0.5313], ["Nb", "1a", 0.423, 0.1159, 0.7341], ["Nb", "1a", 0.5553, 0.3851, 0.7303], ["Nb", "1a", 0.6019, 0.1988, 0.0042], ["Nb", "1a", 0.688, 0.651, 0.7304], ["Nb", "1a", 0.7101, 0.4674, 0.0036], ["Nb", "1a", 0.768, 0.2745, 0.2655], ["Nb", "1a", 0.8255, 0.9214, 0.733], ["Nb", "1a", 0.8357, 0.7285, -0.0005], ["Nb", "1a", 0.928, 0.5461, 0.266], ["Nb", "1a", 0.9405, 0.3532, 0.5325], ["O", "1a", 0.0117, 0.481, 0.5476], ["O", "1a", 0.0267, 0.3696, 0.6881], ["O", "1a", 0.0755, 0.1592, 0.9925], ["O", "1a", 0.0913, 0.0523, 0.1314], ["O", "1a", 0.1092, 0.9524, 0.2643], ["O", "1a", 0.1387, 0.871, 0.4155], ["O", "1a", 0.1511, 0.7612, 0.5462], ["O", "1a", 0.1703, 0.6519, 0.6942], ["O", "1a", 0.2131, 0.4517, 0.9858], ["O", "1a", 0.2555, 0.2392, 0.2746], ["O", "1a", 0.2619, 0.1178, 0.4089], ["O", "1a", 0.3082, 0.0476, 0.5731], ["O", "1a", 0.3274, 0.9517, 0.7067], ["O", "1a", 0.3563, 0.7397, 0.9881], ["O", "1a", 0.4061, 0.5345, 0.2771], ["O", "1a", 0.4386, 0.3228, 0.5587], ["O", "1a", 0.4579, 0.227, 0.6925], ["O", "1a", 0.5049, 0.1567, 0.8565], ["O", "1a", 0.5127, 0.0353, 0.9908], ["O", "1a", 0.5456, 0.8228, 0.2799], ["O", "1a", 0.5936, 0.6226, 0.571], ["O", "1a", 0.614, 0.5133, 0.7192], ["O", "1a", 0.6228, 0.4037, 0.85], ["O", "1a", 0.6622, 0.3221, 1.0011], ["O", "1a", 0.677, 0.2222, 0.134], ["O", "1a", 0.6936, 0.1153, 0.273], ["O", "1a", 0.7388, 0.905, 0.5773], ["O", "1a", 0.7534, 0.7935, 0.7177], ["O", "1a", 0.7692, 0.695, 0.8523], ["O", "1a", 0.7851, 0.5934, 0.9846], ["O", "1a", 0.8139, 0.5069, 0.1333], ["O", "1a", 0.8325, 0.3995, 0.2702], ["O", "1a", 0.8555, 0.3051, 0.4093], ["O", "1a", 0.869, 0.1975, 0.5442], ["O", "1a", 0.8972, 0.0771, 0.7213], ["O", "1a", 0.9118, 0.9694, 0.8561], ["O", "1a", 0.9329, 0.8749, 0.9952], ["O", "1a", 0.9397, 0.7677, 0.1322], ["O", "1a", 0.9814, 0.6812, 0.2809], ["O", "1a", 0.9927, 0.5796, 0.4129]], "relaxed_in": "r²SCAN", "starting_structure": "a calculated one from the Materials Project"}, "ground_state": {"method": "r²SCAN", "program": "our DFT code", "energy_above_hull_meV_per_atom": 0, "magnetic_order": "none"}, "notes_on_the_results": {"notes": ["Charges from +1 to −1 were calculated, in a supercell of 168 atoms whose images lie 11.4 Å apart. There, at one mean-value k-point, away from Γ, VASP relaxed twelve defect structures with PBEsol, and then, with r²SCAN, the best at each charge that the defect held. A relaxation stops, often at its first step in the second functional, once it is predicted to gain under 4 meV more in the first or 8 meV in the second, and that gain is counted. One that runs out of steps may have up to 50 meV left. The size correction (after Kumagai and Oba) uses a static permittivity of 25 to 42 by axis. Of three sites it is on the one that is lowest at a charge of −1, by 0.24 and 0.52 eV in PBEsol. Its other charges were started only there, and on another site its levels may differ. Of the 16 sites that Nb has, only three were calculated.", "VASP then ran HSE06 on three of the defect's structures and on the perfect cell, with the atoms held. Those are the states that were stable in r²SCAN or might become so, with any other spin that lay lowest in PBEsol but that neither of the two could hold, and the hybrid hasn't tested any other charge. The valence-band top is the perfect cell's highest level, moved by r²SCAN's step from its k-point to the true top, and the gap of 3.0 eV is HSE06's by our DFT code.", "The study in r²SCAN has these doubts. A hole traps itself beside it by 0.78 eV, and in the perfect crystal by 0.73 eV, so the defect hardly binds it, and the energy and levels at a charge of 0 aren't counted. The hybrid ran only on its structures, so a level beside a charge of 0 isn't settled here either.", "As the Fermi level rises through the gap, the defect's charge seems to go from +1 to 0, then −1. (+1/0) isn't settled, and came out 0.03 eV above the valence-band top and 3.01 eV below the conduction-band bottom. (0/−1) isn't settled, and came out 0.77 eV above the valence-band top and 2.28 eV below the conduction-band bottom.", "Counting from the valence-band top, the study from r²SCAN's energies, in the same gap, has (0/−1) at 0.77 eV. That study's energy at a charge of 0 isn't plain r²SCAN's, whose self-interaction tends to spread a carrier. The trapped hole's energy is taken from its orbital, as calculated in the same structure without that carrier. Not all of that study's levels are settled.", "At a charge of −1, it has 6 O at 1.89 to 2.27 Å, where Nb had 6 O at 1.79 to 2.29 Å. At a charge of 0, with one unpaired electron and 58% of the atoms' spin on one O, it has 6 O at 1.89 to 2.26 Å, where Nb had 6 O at 1.79 to 2.29 Å. At a charge of +1, it has 6 O at 1.98 to 2.07 Å, where Nb had 4 O at 1.79 to 2.02 Å, and lies 0.3 Å off the site, and one O atom has moved 0.9 Å off its site, and two O have formed a bond of 1.53 Å.", "At a charge of 0, HSE06 leaves a force of 1.0 eV/Å, net of any in the perfect cell, on an atom, so that state might gain up to some tenths of an eV by relaxing. With self-interaction taken out, the study in r²SCAN traps a hole 0.77 eV from the valence-band top, at a charge of 0. Methods can differ by half an eV or more on such a carrier, even on one structure.", "No starting structure put a second hole into the first one's distortion, so a state with two may lie lower than any here, which would deepen its level or add one.", "Another form of this crystal is 4 meV per atom lower, so this one may be unstable to a distortion that this supercell can't hold."], "on_the_method": {"known_error": "Only two deep acceptors' levels were checked, which were 0.06 and 0.13 eV deeper than measured."}}, "run_times": {"this_property": ["Our DFT code, r²SCAN single point, 2 runs (56 atoms): 33 s (16 k-points) and 87 s (56 k-points) on 16 vCPUs (Intel Xeon).", "Our DFT code, HSE06 single point with band energies (56 atoms, 10 k-points, bands at 3 k-points): 11 min on 32 vCPUs (Intel Xeon).", "Our DFT code, r²SCAN single point with band energies (56 atoms, 24 k-points, bands at 4 k-points): 13 s on 16 vCPUs (AMD EPYC).", "Our DFT code, r²SCAN DFPT Γ-point phonons, permittivity and Born charges with their ground state (56 atoms, 24 k-points, further k-points of its own for the field's response): 20 min on 16 vCPUs (AMD EPYC).", "pydefect, finite-size charge corrections, 19 runs: 2 to 7 s each on 4 vCPUs, summing to 66 s.", "Its runs, timed or not, include those on the perfect crystal, and the semilocal search for the defect's structures."]}}